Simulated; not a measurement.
{"formula": "CdZnSe2", "space_group": "I-42d", "property": "point defect", "of": {"defect": "interstitial H"}, "method": {"name": "HSE06 supercell at one k-point, with the atoms held where r²SCAN+rVV10 left them after a search in PBEsol, and corrected for its size", "program": "VASP 6.6.1, with our DFT code for the band gap and the permittivities, and pydefect 0.10.1 for the correction", "known_error": "Hydrogen's levels were 0.09 eV from measured ones on average in eight semiconductors."}, "notes": ["Charges from +1 to −1 were calculated, in a supercell of 48 atoms whose images lie 11.0 Å apart. There, at one mean-value k-point, away from Γ, VASP relaxed ten defect structures with PBEsol, and then, with r²SCAN+rVV10, the best at each charge that the defect held. A relaxation stops, often at its first step in the second functional, once it is predicted to gain under 4 meV more in the first or 8 meV in the second, and that gain is counted. One that runs out of steps may have up to 50 meV left. The size correction (after Kumagai and Oba) uses a static permittivity of 9.7.", "Only its likeliest places were calculated, so a lower one may have been missed. Only the nearest neighbours are listed, so longer bonds may be left out.", "The remaining notes are on the crystal's structure and ground state.", "The gap in r²SCAN+rVV10 is typically 20 to 30% too narrow, by our tests."], "structure": {"cell": {"a": 5.895, "c": 11.604}, "sites": [["Cd", "4a", 0, 0, 0], ["Zn", "4b", 0, 0, 0.5], ["Se", "8d", 0.278, 0.25, 0.125]], "relaxed_in": "r²SCAN+rVV10", "starting_structure": "a calculated one from the Alexandria database"}, "values": {"host_band_gap_eV": 1.9, "stable_charges": [1, -1], "transition_levels": [{"charges": "+1/-1", "above_valence_band_eV": 1.69, "below_conduction_band_eV": 0.21}]}, "ground_state": {"method": "r²SCAN+rVV10", "program": "our DFT code", "energy_above_hull_meV_per_atom": 4, "magnetic_order": "none"}, "notes_on_the_results": {"notes": ["VASP then ran HSE06 on three of the defect's structures and on the perfect cell, with the atoms held. Those are the states that were stable in r²SCAN or might become so, and the hybrid hasn't tested any other charge. The valence-band top is the perfect cell's highest level, moved by r²SCAN's step from its k-point to the true top, and the gap of 1.9 eV is HSE06's by our DFT code.", "As the Fermi level rises through the gap, the defect's charge goes from +1 to −1. (+1/−1) lies 1.69 eV above the valence-band top and 0.21 eV below the conduction-band bottom. It takes more than one electron at once (negative U), and there the charge 0 lies 0.20 eV higher by a hydrogen-like estimate.", "Counting from the valence-band top, the study from r²SCAN+rVV10's energies, in the same gap, has (+1/−1) at 1.51 eV.", "At a charge of +1, it has 1 Se at 1.48 Å. At a charge of −1, it has 1 Zn at 1.69 Å and 2 Cd at 2.19 to 2.28 Å, and one Zn atom has moved 0.9 Å towards it."]}, "run_times": {"this_property": ["Our DFT code, r²SCAN single point, 2 runs (8 atoms): 6 s (75 k-points) and 8 s (200 k-points) on 4 vCPUs (AMD EPYC).", "Our DFT code, r²SCAN single point with band energies, 3 runs (8 atoms): from 6 s (75 k-points, bands at 3 k-points) to 10 s (5×5×5 k-mesh, bands at 4 k-points) on 4 vCPUs (AMD EPYC), summing to 26 s.", "Our DFT code, HSE06 single point (8 atoms, 75 k-points): 26 s on 16 vCPUs (AMD EPYC).", "Our DFT code, r²SCAN DFPT Γ-point phonons, permittivity and Born charges with their ground state (8 atoms, 147 k-points, further k-points of its own for the field's response): 54 s on 16 vCPUs (AMD EPYC).", "pydefect, finite-size charge corrections, 15 runs: 2 to 3 s each on 4 vCPUs (AMD EPYC), summing to 34 s.", "Its runs, timed or not, include those on the perfect crystal, and the semilocal search for the defect's structures."]}}